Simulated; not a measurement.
{"formula": "CdAl2Te4", "space_group": "I-4", "property": "point defect", "of": {"defect": "Cd on Al's site", "site": ["Al", "2c", 0, 0.5, 0.25]}, "method": {"name": "HSE06 supercell at one k-point, with the atoms held where r²SCAN+rVV10 left them after a search in PBEsol, and corrected for its size", "program": "VASP 6.6.1, with our DFT code for the band gap and the permittivities, and pydefect 0.10.1 for the correction", "known_error": "This sort of defect wasn't checked systematically, but donors' levels deeper than 0.1 eV were 0.3 eV from measured ones on average, and anion vacancies' 0.5 eV; it binds localised holes less deeply than our study in r²SCAN, by up to 2 eV in the widest gaps."}, "notes": ["Only the nearest neighbours are listed, so longer bonds may be left out.", "The remaining notes are on the crystal's structure and ground state.", "The gap in r²SCAN+rVV10 is typically 20 to 30% too narrow, by our tests.", "With spin–orbit coupling a gap in r²SCAN+rVV10 is usually too narrow, so it needn't be nearer the real one than the gap without."], "caution": "Some of these results are doubtful; see the notes after them.", "values": {"host_band_gap_eV": 2.57, "stable_charges": [0, -1], "further_charges_may_be_stable": true, "transition_levels": [{"charges": "0/-1", "above_valence_band_eV": null, "below_conduction_band_eV": null}]}, "structure": {"cell": {"a": 6.193, "c": 11.782}, "sites": [["Cd", "2a", 0, 0, 0], ["Al", "2b", 0, 0, 0.5], ["Al", "2c", 0, 0.5, 0.25], ["Te", "8g", 0.2261, 0.2455, 0.6378]], "relaxed_in": "r²SCAN+rVV10", "starting_structure": "a calculated one from the Materials Project"}, "ground_state": {"method": "r²SCAN+rVV10", "program": "our DFT code", "energy_above_hull_meV_per_atom": 0, "magnetic_order": "none"}, "notes_on_the_results": {"notes": ["Charges from +1 to −1 were calculated, in a supercell of 56 atoms whose images lie 12.4 Å apart. There, at one mean-value k-point, away from Γ, VASP relaxed nine defect structures with PBEsol, and then, with r²SCAN+rVV10, the best at each charge that the defect held. A relaxation stops, often at its first step in the second functional, once it is predicted to gain under 4 meV more in the first or 8 meV in the second, and that gain is counted. One that runs out of steps may have up to 50 meV left. The size correction (after Kumagai and Oba) uses a static permittivity of 9.5 to 9.6 by axis. Of two sites it is on the one that is lowest at a charge of −1, by 0.05 eV in PBEsol. Its other charges were started only there, and on another site its levels may differ.", "VASP then ran HSE06 on two of the defect's structures and on the perfect cell, with the atoms held. Those are the states that were stable in r²SCAN or might become so, and the hybrid hasn't tested any other charge. The valence-band top is the perfect cell's highest level, moved by r²SCAN's step from its k-point to the true top, and the gap of 2.6 eV is HSE06's by our DFT code. These values leave out spin–orbit coupling, which narrows the ground state's gap by 0.26 eV.", "As the Fermi level rises through the gap, the defect's charge goes from 0 to −1. (0/−1) isn't settled: at a charge of 0, the study in r²SCAN, with self-interaction taken out, traps its hole, and the hybrid binds it less than that study does, and by under 0.6 eV if at all, on a structure from that study. It isn't known whether the defect can turn positive.", "Counting from the valence-band top, the study from r²SCAN+rVV10's energies, in the same gap, has (0/−1) at 0.45 eV. That study's energy at a charge of 0 isn't plain r²SCAN's, whose self-interaction tends to spread a carrier. The trapped hole's energy is taken from its orbital, as calculated in the same structure without that carrier.", "At a charge of −1, it has 4 Te at 2.80 Å, where Al had 4 Te at 2.63 Å.", "With self-interaction taken out, the study in r²SCAN traps a hole 0.45 eV from the valence-band top, at a charge of 0. Methods can differ by half an eV or more on such a carrier, even on one structure.", "These further numbers aren't settled. A state at a charge of 0 isn't counted, since a carrier is bound less than in r²SCAN with its self-interaction taken out. If it is counted, then by HSE06's own states, at 0 and −1, (0/−1) lies 0.27 eV above the valence-band top.", "No starting structure put a second hole into the first one's distortion, so a state with two may lie lower than any here, which would deepen its level or add one.", "HSE06 often makes so wide a gap too narrow, by a few tenths of an eV or, in the widest, by over 2 eV, so levels may lie further from one edge or both than is given, and one just inside the true gap may be missed."]}, "run_times": {"this_property": ["Our DFT code, r²SCAN single point, 2 runs (7 atoms): 9 s (4×4×4 k-mesh) and 17 s (200 k-points) on 4 vCPUs (AMD EPYC).", "Our DFT code, r²SCAN single point with band energies, 2 runs (7 atoms, 4×4×4 k-mesh): 11 s (bands at 26 k-points) and 18 s (bands at 62 k-points) on 4 vCPUs (AMD EPYC).", "Our DFT code, HSE06 single point with band energies (7 atoms, 4×4×4 k-mesh, bands at 2 k-points): 56 s on 16 vCPUs (AMD EPYC).", "Our DFT code, r²SCAN single point with band energies (7 atoms, 75 k-points, bands at 4 k-points): 9 s on 4 vCPUs (Intel Xeon 6975P-C).", "Our DFT code, r²SCAN DFPT Γ-point phonons, permittivity and Born charges with their ground state (7 atoms, 75 k-points, 7×7×7 k-mesh for the density and further k-points of its own for the field's response): 2.2 min on 4 vCPUs (AMD EPYC 9R45).", "pydefect, finite-size charge corrections, 13 runs: 2 to 4 s each on 4 vCPUs, summing to 33 s.", "Its runs, timed or not, include those on the perfect crystal, and the semilocal search for the defect's structures."]}}